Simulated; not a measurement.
{"formula": "RbCeHg2I8", "space_group": "P-1", "property": "magnetic ground state among collinear orders", "method": {"name": "r²SCAN+U (U = 1 eV on Ce)", "program": "dft", "known_error": "On oxides and halides of Ce and uranium we have tested it on only two measured magnets, which are too few to give its error."}, "notes": ["The moments are spins alone, and a site's is that within a sphere whose radius is about 0.4 of its atom's shortest bond.", "The values with spin–orbit coupling rest on a further run, with no atom moved and the spins started along c. All the others leave it out. A small change in Ce's spin doesn't show that the coupling matters little.", "The electrons with a U may settle in several states, and this is the lowest that a search found in this cell. The moment on Ce is the spin alone, without the orbital moment, which opposes the spin and is usually larger.", "In our tests on UO₂, CeO₂ and CeF₃, the gap in r²SCAN+U was about 1 to 3 eV too narrow (against the measured gaps in Chen and Kaltsoyannis, J. Phys. Chem. C 126, 11426, 2022; Lukens et al., Chemical Science, 2023; and Itoh et al., Journal of Luminescence, 2009)."], "caution": "Some of these results are doubtful; see the notes after them.", "values": {"magnetic_order": "ferromagnetic", "kind_of_order_is_decided_in_this_method": false, "net_moment_μB_per_formula_unit": 1.0, "magnetisation_T": 0.02, "site_moments_μB": {"Ce": 1.03}, "with_spin_orbit": {"sizes_of_spin_moments_μB": {"Ce": 1.02}, "net_spin_moment_μB_per_formula_unit": 0.99}, "without_it_on_the_same_k_points": {"sizes_of_spin_moments_μB": {"Ce": 1.03}, "net_spin_moment_μB_per_formula_unit": 1.0}}, "structure": {"cell": {"a": 7.639, "b": 8.15, "c": 10.399, "alpha": 67.26, "beta": 81.98, "gamma": 83.49}, "sites": [["Rb", "1a", 0, 0, 0], ["Ce", "1g", 0, 0.5, 0.5], ["Hg", "2i", 0.4871, 0.4962, 0.8024], ["I", "2i", 0.1069, 0.4848, 0.793], ["I", "2i", 0.156, 0.8622, 0.3407], ["I", "2i", 0.3682, 0.2845, 0.4518], ["I", "2i", 0.4505, 0.7777, 0.9516]], "relaxed_in": "r²SCAN+U (U = 1 eV on Ce)", "starting_structure": "a calculated one from the Alexandria database"}, "ground_state": {"method": "r²SCAN+U", "program": "dft", "energy_above_hull_meV_per_atom": 49}, "notes_on_the_results": {"notes": ["By their coarse meshes of k-points, the list's energies can be several meV off.", "The magnetic order is undecided, since the lowest states are too close to rank with confidence. One of them has opposed spins and no net moment, and the values are for another.", "This is the lowest state found from nine collinear starts. The list's distances and energies, per Ce, are from rougher runs with fewer k-points, on the structure relaxed from parallel spins. With the full k-points, and relaxed only where that promised a gain, the best other state lies within 0.1 meV per Ce of it. The list leaves out further states, from 0.0 up."]}}